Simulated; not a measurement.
{"formula": "BaAl4S7", "space_group": "Pmn2_1", "property": "surface energy and band edges", "of": {"face": "(1 1 0)", "termination": "S, with Ba at 0.32 Å beneath it as cut"}, "method": {"name": "r²SCAN on a slab, with HSE06 for the band edges that are marked so", "program": "dft", "known_error": "In our tests on ten faces, ionisation energies were on average 0.4 eV off in HSE06 and 0.8 in r²SCAN, and up to 1.1 and 1.7 too low (MgO), and seven faces' affinities 0.3 and 0.4 eV off on average, and up to 0.9 and 1.2; the surface energy is untested."}, "notes": ["The band edges are the crystal's own, and leave out the face's states in the gap.", "The cut breaks 10.4 Ba–S (3.57 to 3.80 Å) and 4.2 Al–S (2.23 to 2.30 Å) bonds per nm², for the two new faces together.", "The slab is bare and stoichiometric. A learned potential (PET-OMat) chose its cut and starting positions, from which r²SCAN relaxed it, with its middle held. A reconstruction may have been missed.", "The remaining notes are on the crystal's structure and ground state.", "The gap in r²SCAN is typically 20 to 30% too narrow, by our tests."], "structure": {"cell": {"a": 14.908, "b": 6.253, "c": 5.924}, "sites": [["Ba", "2a", 0, 0.1566, 0], ["Al", "4b", 0.1194, 0.6711, 0.4009], ["Al", "4b", 0.2479, 0.1848, 0.4179], ["S", "2a", 0, 0.856, 0.5152], ["S", "4b", 0.1168, 0.3283, 0.5058], ["S", "4b", 0.1193, 0.6939, 0.0232], ["S", "4b", 0.2511, 0.1672, 0.0286]], "relaxed_in": "r²SCAN", "starting_structure": "a measured one from the Crystallography Open Database", "slab": {"atoms": 72, "thickness_A": 17.3, "surface_cell": {"a": 5.92, "b": 16.17, "gamma": 90.0}}}, "values": {"surface_energy_J_per_m2": 0.65, "ionisation_energy_eV": 6.32, "electron_affinity_eV": 2.74, "ionisation_energy_hse06_eV": 6.74, "electron_affinity_hse06_eV": 2.59, "gap_at_face_eV": 2.71, "filled_surface_states_above_valence_top_eV": 0.63, "empty_surface_states_below_conduction_bottom_eV": 0.24, "tensile_surface_stress_averaged_over_directions_N_per_m": 0.0, "outer_atoms_move_out_from_slab_middle_A": {"S": 0.18}}, "ground_state": {"method": "r²SCAN", "program": "dft", "energy_above_hull_meV_per_atom": 0, "magnetic_order": "none"}, "notes_on_the_results": {"notes": ["Another cut of this face gives 0.64 J/m²."]}, "run_times": {"this_property": ["The learned potential PET-OMat, first guess at the structure, which DFT may not use (24 atoms): 8 s on 4 vCPUs (AMD EPYC).", "The learned potential PET-OMat, screening and relaxations of candidate slabs, 5 runs: from 58 s (at most 128 atoms, 1 face) to 5.2 min (at most 128 atoms, 14 faces) on 16 vCPUs, summing to 15 min.", "r²SCAN single point, 16 runs: from 20 s (48 atoms, 16 k-points) to 2.4 min (72 atoms, 36 k-points, cell with vacuum) on 16 vCPUs (AMD EPYC), summing to 13 min.", "r²SCAN single point, 11 runs: from 16 s (24 atoms, 6 k-points, cell with vacuum) to 45 s (48 atoms, 3 k-points, cell with vacuum) on 4 vCPUs, summing to 6.3 min.", "r²SCAN relaxation in a fixed cell, 12 runs (cell with vacuum): from 20 s (24 atoms, 9 k-points, 5 steps) to 75 s (96 atoms, 6 k-points, 6 steps) on 16 vCPUs, summing to 8.4 min.", "r²SCAN single point with band energies, 6 runs (cell with vacuum): from 81 s (48 atoms, 16 k-points, bands at 29 k-points) to 2.6 min (96 atoms, 8 k-points, bands at 22 k-points) on 16 vCPUs (AMD EPYC), summing to 12 min.", "r²SCAN single point with band energies, 2 runs (24 atoms, bands at 1 k-point): 13 s (12 k-points) and 17 s (18 k-points) on 4 vCPUs (AMD EPYC).", "HSE06 single point with band energies (24 atoms, 12 k-points, bands at 3 k-points): 32 s on 16 vCPUs (AMD EPYC).", "HSE06 single point, 6 runs (cell with vacuum): from 94 s (24 atoms, 6 k-points) to 18 min (48 atoms, 3 k-points) on 16 vCPUs (AMD EPYC), summing to 45 min.", "Together these used 25 vCPU-hours.", "These runs were for 7 cuts of its faces together."]}}